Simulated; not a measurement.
{"material": "amorphous SiO₂/largely crystalline HfO₂ with an oxide layer of 75% Ba and 25% La", "family": "dipole layers between amorphous silica and largely crystalline hafnia", "design": {"dopant": "Ba", "codopant": "La", "share": 25}, "added_cations_1e14_per_cm2": {"Ba": 5.44, "La": 1.81}, "method": "Learned potentials made this structure. NEP89 quenched the two films, and PET-MAD relaxed them, and then, with every mass set to 25 u, melted the middle of the stack at 5000 K, held it at 3200 K for 4.5 ps, cooled it to 1400 K in 9 ps and then to 100 K, and relaxed it. r²SCAN at 500 eV (PAW, Γ point, dipole correction) then relaxed it for up to 12 steps, towards 0.12 eV/Å. Atoms tagged 0 stayed where the potentials put them, and those tagged 2 moved as one body. The undoped stacks' and crystalline oxides' values were calculated beforehand in the DFT code, with the same PAW files. A threshold shift is the vacuum step of a blank, which is the same stack with a layer of HfO₂, less this stack's.", "check_against_measurements": "This method missed its check: for six elements, differences between mean shifts were 0.32 V off, where 0.25 was allowed and predicting no change gives 0.44. That supports a large change's direction, and not its size. The other quantities are unchecked. No measured shift was compared for Ba.", "limits": "There is no silicon channel, gate metal or fixed charge, and the layer was put at the interface by hand. The potentials have no explicit long-range electrostatics. PET-MAD's energies favour large dipoles more than r²SCAN's do, so it probably exaggerates differences between layers. The slab's free faces can set its gap. The melt's height is fixed by an assumed volume for each oxide, which the added thickness mostly repeats.", "note": "This is one small glass. Its step scatters from glass to glass by 0.6 to 1.2 V, depending on the layer, so only the mean of many is a prediction. A state's shares are as the DFT code divides it among the atoms, and another division would give other shares.", "zero_of_the_shifts": "The blank only adds HfO₂ to HfO₂, which should shift nothing, yet its vacuum step lies 0.26 ± 0.05 V from that of the stack with no layer, for an unknown cause. So the zero of these shifts is unsure by about that much, and those from the blank were mostly more negative than the measured ones.", "threshold_shift_of_all_cells_V": {"mean": -1.266, "standard_error": 0.076, "cells": 128, "mean_from_the_stack_with_no_layer": -1.001}, "r2SCAN": {"vacuum_step_hafnia_less_silica_eV": -0.782, "slab_gap_eV": 3.823, "highest_filled_state_shares": {"O": 0.88, "Si": 0.01, "Hf": 0.0, "Ba": 0.03, "La": 0.08}, "lowest_empty_state_shares": {"O": 0.39, "Si": 0.0, "Hf": 0.6, "Ba": 0.0, "La": 0.0}, "threshold_shift_V": -0.836, "largest_force_left_eV_per_angstrom": 0.076, "dopants": {"Ba": {"effective_coordination_number": 6.04, "oxygen_bond_angstrom": 2.74, "share_of_its_oxygens_on_Si": 0.45, "share_of_its_oxygens_on_Hf": 0.58}, "La": {"effective_coordination_number": 5.15, "oxygen_bond_angstrom": 2.417, "share_of_its_oxygens_on_Si": 0.44, "share_of_its_oxygens_on_Hf": 0.44}}, "Si_O_Si_bridges": 43, "oxygens_on_one_Si": 10, "O_O_bonds": 0}, "structure_from_the_learned_potentials": {"cell_angstrom": [10.5, 10.5, 30.0], "elements": "O O O O O O Si Si O Si Si O Si Si O O O Si O O O O O Si O Si O O O O O O Si O O Si Si Si O Si O O O O Si O O O Si O O Si Si Si O Si O O O Si O Si O O O Si O O O Si O O O Hf O Hf O O Hf O O O O O Hf Hf O O O O O O Hf O Hf O O O O Hf O O O O O O Hf Hf Hf Hf O O Hf O O O Hf Hf O O O Hf O O O Hf Hf Hf O Hf O O O Hf Hf O O Hf O O O O O Hf O O O O Ba O Ba O Ba O O Ba Ba La O Ba La", "tags": "01001011010111000000111110000110010111011001010100001110001000111111111121122112221212221211211211112221111212112222212221212222212112111211211111111111111111111", "positions_angstrom": [[6.141, 8.973, 7.545], [9.746, 4.195, 13.149], [9.391, 1.949, 9.304], [10.166, 5.298, 6.499], [0.812, 7.786, 10.175], [6.963, 2.756, 8.657], [8.344, 3.216, 9.466], [0.35, 0.125, 12.053], [1.742, 6.793, 5.726], [4.748, 8.607, 10.516], [8.683, 5.002, 7.105], [9.417, 0.427, 11.341], [8.293, 3.512, 12.697], [3.759, 10.034, 14.472], [5.403, 3.307, 6.699], [3.148, 7.397, 7.903], [1.824, 9.548, 8.228], [3.17, 6.574, 6.499], [3.683, 3.306, 8.677], [4.172, 9.455, 9.294], [3.877, 9.373, 11.65], [8.405, 1.969, 13.232], [8.782, 7.711, 11.166], [3.607, 3.188, 10.35], [4.767, 4.303, 10.871], [0.199, 6.823, 6.249], [8.494, 9.266, 6.821], [4.538, 7.1, 5.77], [6.724, 8.22, 5.249], [3.555, 0.718, 13.272], [1.234, 5.428, 14.442], [7.877, 6.436, 6.883], [0.592, 8.653, 8.815], [2.319, 3.58, 11.169], [10.077, 9.801, 9.298], [9.067, 0.435, 9.746], [10.354, 7.702, 11.492], [6.398, 8.911, 14.151], [7.638, 0.006, 9.059], [7.219, 7.536, 11.531], [6.78, 8.8, 15.701], [3.407, 5.007, 6.75], [8.854, 4.558, 8.678], [0.371, 6.406, 12.274], [5.357, 8.448, 6.188], [7.058, 4.209, 13.401], [4.016, 9.436, 6.53], [4.766, 8.782, 14.042], [8.147, 7.855, 6.039], [7.968, 3.675, 6.419], [6.979, 1.038, 6.712], [7.304, 10.127, 7.532], [3.312, 0.435, 11.67], [5.33, 5.648, 10.189], [6.735, 10.396, 13.539], [4.506, 4.257, 7.666], [0.11, 7.644, 7.651], [5.345, 5.358, 8.579], [6.335, 8.68, 10.752], [3.329, 9.028, 7.978], [9.567, 7.525, 5.271], [6.842, 2.643, 7.047], [8.181, 3.48, 11.046], [0.582, 0.813, 13.459], [7.368, 1.538, 15.591], [7.916, 0.803, 14.237], [4.018, 1.61, 10.796], [2.384, 9.164, 14.417], [6.73, 6.12, 10.87], [10.306, 5.669, 13.697], [0.261, 8.988, 12.448], [1.735, 0.349, 11.21], [10.155, 3.542, 24.749], [0.396, 9.62, 14.819], [9.774, 7.759, 21.003], [10.153, 10.233, 23.223], [4.904, 9.115, 22.936], [6.57, 5.397, 21.087], [4.708, 6.238, 20.513], [4.903, 6.393, 22.737], [4.904, 3.863, 22.927], [6.651, 3.544, 24.746], [4.681, 0.296, 19.043], [8.403, 9.118, 22.931], [4.646, 1.497, 20.646], [6.653, 4.982, 23.217], [10.156, 6.349, 24.689], [10.151, 1.1, 24.7], [0.051, 2.535, 20.474], [1.402, 9.113, 22.932], [10.39, 5.189, 21.127], [3.22, 7.675, 20.972], [1.402, 7.641, 24.32], [3.21, 10.481, 21.132], [6.46, 3.912, 18.779], [8.404, 3.868, 22.934], [9.362, 9.322, 18.367], [1.382, 3.821, 18.124], [7.851, 7.33, 19.445], [3.613, 9.046, 19.49], [4.911, 1.142, 22.739], [8.403, 6.395, 22.734], [3.15, 8.789, 24.751], [7.002, 10.259, 21.023], [0.37, 8.236, 16.273], [1.366, 6.154, 19.248], [8.443, 1.987, 20.631], [1.403, 2.394, 24.325], [8.501, 5.932, 20.626], [4.903, 7.642, 24.323], [4.338, 0.287, 15.755], [8.383, 4.016, 19.699], [10.156, 4.98, 23.217], [3.154, 6.346, 24.692], [1.408, 6.39, 22.734], [10.152, 8.79, 24.747], [3.153, 10.227, 23.222], [0.84, 9.493, 17.831], [6.653, 6.35, 24.691], [6.654, 8.791, 24.749], [8.404, 1.148, 22.739], [1.29, 0.814, 20.547], [1.405, 3.861, 22.93], [8.998, 10.203, 14.681], [3.155, 3.54, 24.748], [3.154, 4.979, 23.218], [8.402, 7.645, 24.319], [4.905, 2.396, 24.321], [3.156, 1.098, 24.692], [8.565, 9.163, 20.178], [1.399, 1.141, 22.742], [8.21, 1.21, 18.899], [5.1, 7.782, 19.297], [6.654, 10.233, 23.224], [1.447, 4.126, 20.054], [9.909, 0.074, 21.074], [7.252, 4.684, 17.126], [8.404, 2.395, 24.326], [5.715, 2.453, 17.647], [2.884, 2.423, 20.276], [6.658, 1.1, 24.7], [1.374, 9.154, 19.9], [3.047, 5.044, 21.11], [1.224, 7.256, 20.824], [6.909, 7.734, 13.106], [9.255, 6.572, 14.414], [0.84, 0.375, 16.232], [6.364, 2.536, 20.52], [9.827, 2.426, 17.337], [1.212, 0.871, 18.605], [2.971, 6.908, 13.017], [3.817, 4.019, 15.415], [8.439, 7.116, 16.724], [2.74, 8.707, 17.754], [4.797, 4.957, 18.96], [1.948, 3.051, 13.584], [3.141, 2.094, 17.283], [6.401, 0.203, 17.304], [4.36, 6.993, 10.546], [2.383, 6.034, 16.893], [6.016, 3.673, 15.391]]}, "structure_after_r2SCAN": {"cell_angstrom": [10.5, 10.5, 30.0], "elements": "O O O O O O Si Si O Si Si O Si Si O O O Si O O O O O Si O Si O O O O O O Si O O Si Si Si O Si O O O O Si O O O Si O O Si Si Si O Si O O O Si O Si O O O Si O O O Si O O O Hf O Hf O O Hf O O O O O Hf Hf O O O O O O Hf O Hf O O O O Hf O O O O O O Hf Hf Hf Hf O O Hf O O O Hf Hf O O O Hf O O O Hf Hf Hf O Hf O O O Hf Hf O O Hf O O O O O Hf O O O O Ba O Ba O Ba O O Ba Ba La O Ba La", "tags": "01001011010111000000111110000110010111011001010100001110001000111111111121122112221212221211211211112221111212112222212221212222212112111211211111111111111111111", "positions_angstrom": [[6.141, 8.973, 7.545], [9.512, 4.107, 13.147], [9.391, 1.949, 9.304], [10.166, 5.298, 6.499], [0.724, 7.75, 10.174], [6.963, 2.756, 8.657], [8.332, 3.213, 9.472], [0.208, 0.102, 12.092], [1.742, 6.793, 5.726], [4.629, 8.592, 10.551], [8.683, 5.002, 7.105], [9.301, 0.412, 11.343], [8.047, 3.45, 12.694], [3.458, 9.913, 14.459], [5.403, 3.307, 6.699], [3.148, 7.397, 7.903], [1.824, 9.548, 8.228], [3.17, 6.574, 6.499], [3.683, 3.306, 8.677], [4.172, 9.455, 9.294], [3.659, 9.344, 11.608], [8.097, 1.897, 13.209], [8.639, 7.791, 11.149], [3.542, 3.206, 10.347], [4.735, 4.281, 10.86], [0.199, 6.823, 6.249], [8.494, 9.266, 6.821], [4.538, 7.1, 5.77], [6.724, 8.22, 5.249], [3.335, 0.632, 13.292], [0.977, 5.38, 14.405], [7.877, 6.436, 6.883], [0.592, 8.653, 8.815], [2.25, 3.683, 11.112], [10.077, 9.801, 9.298], [9.058, 0.433, 9.743], [10.21, 7.687, 11.46], [6.115, 8.869, 14.147], [7.638, 0.006, 9.059], [7.096, 7.562, 11.561], [6.453, 8.741, 15.705], [3.407, 5.007, 6.75], [8.854, 4.558, 8.678], [0.103, 6.355, 12.251], [5.357, 8.448, 6.188], [6.803, 4.155, 13.374], [4.016, 9.436, 6.53], [4.484, 8.678, 14.012], [8.147, 7.855, 6.039], [7.968, 3.675, 6.419], [6.979, 1.038, 6.712], [7.304, 10.127, 7.532], [3.146, 0.422, 11.676], [5.275, 5.642, 10.197], [6.364, 10.377, 13.552], [4.506, 4.257, 7.666], [0.11, 7.644, 7.651], [5.345, 5.358, 8.579], [6.203, 8.708, 10.81], [3.329, 9.028, 7.978], [9.567, 7.525, 5.271], [6.842, 2.643, 7.047], [8.053, 3.45, 11.034], [0.396, 0.76, 13.513], [7.152, 1.389, 15.614], [7.63, 0.708, 14.201], [3.871, 1.618, 10.842], [2.086, 9.051, 14.413], [6.659, 6.139, 10.881], [10.041, 5.598, 13.675], [0.148, 8.953, 12.416], [1.569, 0.397, 11.23], [9.512, 3.404, 24.742], [0.078, 9.491, 14.806], [9.145, 7.627, 20.998], [9.511, 10.094, 23.216], [4.261, 8.976, 22.929], [5.939, 5.268, 21.066], [4.072, 6.089, 20.521], [4.26, 6.254, 22.73], [4.262, 3.724, 22.92], [6.009, 3.405, 24.739], [4.085, 0.188, 19.036], [7.761, 8.98, 22.923], [4.013, 1.372, 20.649], [6.011, 4.843, 23.21], [9.513, 6.21, 24.681], [9.509, 0.961, 24.693], [-0.568, 2.396, 20.422], [0.76, 8.974, 22.924], [9.762, 5.051, 21.112], [2.594, 7.532, 20.968], [0.76, 7.502, 24.313], [2.596, 10.348, 21.128], [5.853, 3.818, 18.749], [7.762, 3.729, 22.927], [8.806, 9.16, 18.334], [0.851, 3.681, 18.095], [7.246, 7.201, 19.419], [3.04, 8.918, 19.513], [4.268, 1.003, 22.732], [7.761, 6.257, 22.727], [2.508, 8.65, 24.744], [6.39, 10.109, 21.012], [-0.071, 8.12, 16.242], [0.723, 6.03, 19.216], [7.812, 1.844, 20.635], [0.761, 2.255, 24.318], [7.877, 5.81, 20.616], [4.26, 7.504, 24.316], [3.972, 0.146, 15.78], [7.758, 3.874, 19.689], [9.513, 4.841, 23.21], [2.511, 6.208, 24.685], [0.765, 6.252, 22.727], [9.509, 8.652, 24.74], [2.511, 10.089, 23.215], [0.292, 9.349, 17.834], [6.01, 6.211, 24.684], [6.011, 8.653, 24.742], [7.762, 1.009, 22.732], [0.667, 0.671, 20.542], [0.763, 3.722, 22.923], [8.701, 10.036, 14.443], [2.512, 3.402, 24.74], [2.512, 4.84, 23.21], [7.76, 7.507, 24.312], [4.262, 2.257, 24.314], [2.513, 0.96, 24.685], [7.964, 9.032, 20.142], [0.757, 1.002, 22.735], [7.642, 1.01, 18.925], [4.491, 7.621, 19.317], [6.011, 10.095, 23.217], [0.828, 3.983, 20.028], [9.284, -0.064, 21.07], [6.665, 4.616, 17.112], [7.761, 2.256, 24.319], [5.226, 2.345, 17.572], [2.256, 2.296, 20.291], [6.015, 0.962, 24.692], [0.771, 9.02, 19.9], [2.39, 4.918, 21.099], [0.603, 7.111, 20.813], [6.73, 7.722, 13.129], [8.964, 6.454, 14.403], [0.379, 0.242, 16.242], [5.736, 2.391, 20.472], [9.292, 2.264, 17.384], [0.652, 0.737, 18.604], [2.726, 6.792, 12.977], [3.462, 3.876, 15.317], [8.022, 6.968, 16.712], [2.193, 8.568, 17.781], [4.148, 4.808, 18.947], [1.707, 3.025, 13.489], [2.613, 1.936, 17.255], [5.921, 0.089, 17.314], [4.274, 6.971, 10.541], [2.005, 5.907, 16.941], [5.647, 3.5, 15.325]]}, "run_times": ["melt and quench of 2 cells with the learned potential PET-MAD, 64 runs (161 atoms): 2,527 to 5,559 s each on 4 vCPUs (AMD EPYC, Intel Xeon).", "r²SCAN relaxation, 128 runs (161 atoms): 138 to 1,475 s each on 16 vCPUs (AMD EPYC, Intel Xeon).", "HSE06 single point, 4 runs (161 atoms): 414 to 770 s each on 16 vCPUs (AMD EPYC, Intel Xeon)."]}